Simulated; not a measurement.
{"formula": "AcCr4Am3O12", "space_group": "Pm", "property": "orbital make-up of the electronic states", "method": {"name": "r²SCAN+U (U = 1 eV on Cr), with Löwdin's projections of the states", "program": "our DFT code", "known_error": "In our tests on eleven compounds of Cr to Ni, VASP's U, which acts on other orbitals than our DFT code's, gave the d states 1 to 9 points more of the valence edge, in one made the lowest empty state another band's, and moved the d states' centre up by up to 0.4 eV and the anion's p down by up to 0.6 in the five where those were compared, while another choice of orbitals often changes a share by 10 to 60% of itself."}, "notes": ["Our DFT code projects the states on free atoms' orbitals, made orthogonal by Löwdin's method, and our own script averages over energy, so counts and shares are approximate.", "A shell's centre is the mean energy of the middle 80% of its filled states, over all its element's atoms, and its marks are the means around their 10% and 90% points. Its count includes its share of the bonds, so a formally empty shell has one too.", "What a shell has below the lowest energy that is counted, as in the 2s bands of N, O and F, is left out, so its count can be short.", "Energies are from the valence-band top, and states are counted down to −12 eV. A shell may have gaps between its marks, so its centre is a mean and needn't be a level. Weight in a distant band can pull a mark far out, and the centre too.", "The U lowers the filled states of the shell that it acts on and raises the empty ones, so these figures depend on its size.", "In reality the 5f states of Am are much changed by spin–orbit coupling and by correlation, which are left out, so their figures are only a rough guide.", "The shares of the highest filled and the lowest empty state are means over any states that are degenerate with them. Those within 0.3 eV can differ, since a flatter band nearby can outweigh that state.", "The rest of the states lies in shells that aren't named, such as most elements' outer s, or in no orbital, as between the atoms. Most metals' empty p shells aren't projected on, so their neighbours' counts and shares take in part of that weight.", "The d shells of Ac and Am are wide enough to take in part of the neighbours' states, so their weight in the filled states can be too high.", "The f shell of Ac is empty in the free atom, so its count is mixed in from other states, and its weight in the filled states depends much on the projection.", "The remaining notes are on the crystal's structure and ground state.", "Nearly all the compounds of Am from which the hull is built are copies of like elements' compounds, so a missing competing phase is likelier than usual.", "A partly filled 5f shell has several states in r²SCAN, and a calculation can end in one that is up to 0.1 eV per atom above the lowest, with another gap and another ranking of the magnetic orders. In our tests against measurement, r²SCAN bound trivalent americium too weakly, by about 0.8 eV for each Am atom, and tetravalent by 0.4. So it can make americium divalent where it really isn't.", "The ground state's moments on americium are the spins alone, without the orbital moments that spin–orbit coupling brings. In trivalent americium, the usual kind, the orbital moment cancels the spin, so americium may really have no moment.", "r²SCAN puts the filled 5f levels of americium too high and the empty ones too low, so the real gap may be much wider than r²SCAN's, as it was by 1.5 to 2 eV in our tests of three dioxides.", "r²SCAN+U can choose the wrong magnetic order, or give one to a crystal that really has none."], "caution": "The crystal's structure or ground state is in some doubt; see the notes after the results.", "structure": {"cell": {"a": 5.458, "b": 7.808, "c": 5.48, "beta": 89.74}, "sites": [["Cr", "2c", 0, 0.2537, 0], ["Cr", "2c", 0.4989, 0.2539, 0.4984], ["Ac", "1a", 0.0045, 0, 0.4753], ["Am", "1a", 0.5006, 0, 0.9669], ["Am", "1b", 0.4988, 0.5, 0.0293], ["Am", "1b", 0.9985, 0.5, 0.5337], ["O", "1a", 0.5406, 0, 0.5217], ["O", "1a", 0.9339, 0, -0.0021], ["O", "1b", 0.0649, 0.5, 0.9925], ["O", "1b", 0.4327, 0.5, 0.474], ["O", "2c", 0.2039, 0.2354, 0.7043], ["O", "2c", 0.3032, 0.2179, 0.1952], ["O", "2c", 0.7009, 0.2838, 0.7977], ["O", "2c", 0.7982, 0.2853, 0.298]], "relaxed_in": "r²SCAN+U (U = 1 eV on Cr)", "starting_structure": "a guess, made by putting other elements into another crystal's structure, with its cell estimated from like compounds, by learned potentials and a fit to DFT's volumes"}, "values": {"filled_shells": {"Cr 3d": {"electrons_per_atom": 4.1, "centre_eV": -3.24, "lower_mark_eV": -5.9, "upper_mark_eV": -1.1}, "Ac 6d": {"electrons_per_atom": 1.1, "centre_eV": -4.65, "lower_mark_eV": -6.3, "upper_mark_eV": -2.3}, "Ac 5f": {"electrons_per_atom": 0.5, "centre_eV": -4.09, "lower_mark_eV": -6.3, "upper_mark_eV": -2.0}, "Am 6d": {"electrons_per_atom": 1.1, "centre_eV": -4.66, "lower_mark_eV": -6.3, "upper_mark_eV": -2.0}, "Am 5f": {"electrons_per_atom": 6.2, "centre_eV": -0.86, "lower_mark_eV": -2.5, "upper_mark_eV": -0.3}, "O 2p": {"electrons_per_atom": 4.9, "centre_eV": -4.19, "lower_mark_eV": -6.0, "upper_mark_eV": -2.1}}, "shares_within_0.3_eV_of_the_valence_band_top_percent": {"Am 5f": 80, "O 2p": 13, "Cr 3d": 4, "Am 6d": 1, "the rest": 2}, "shares_within_0.3_eV_of_the_conduction_band_bottom_percent": {"Am 5f": 84, "O 2p": 10, "Cr 3d": 1, "Am 6d": 1, "the rest": 2}, "shares_of_the_highest_filled_state_percent": {"Am 5f": 78, "O 2p": 19, "Am 6d": 1, "Cr 3d": 1, "the rest": 1}, "shares_of_the_lowest_empty_state_percent": {"Am 5f": 90, "O 2p": 6, "the rest": 2}, "other_spins_edge_below_the_valence_band_top_eV": 0.93, "other_spins_edge_above_the_conduction_band_bottom_eV": 1.65, "top_and_bottom_have_opposite_spins": false}, "ground_state": {"method": "r²SCAN+U", "program": "our DFT code", "energy_above_hull_meV_per_atom": 13, "magnetic_order": "ferrimagnetic"}, "notes_on_the_results": {"notes": ["The remaining notes are on the crystal's structure and ground state.", "The electrons with a U may settle in several states, and this is the lowest that a search found in this cell."]}, "run_times": {"this_property": ["Our DFT code, r²SCAN+U single point with density of states (20 atoms, 144 k-points, 700-point k-mesh for the density of states, spin-polarised): 4.4 min on 16 vCPUs (AMD EPYC)."]}}